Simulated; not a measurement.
{"formula": "TlSbTe2", "space_group": "R-3m", "property": "lattice thermal conductivity", "of": {"temperature_K": 600}, "method": {"name": "the phonons' Boltzmann equation with three-phonon, four-phonon and isotope scattering, and wave-like tunnelling between branches, on forces from r²SCAN+rVV10", "program": "The DFT code, phono3py 4.13 and FourPhonon 1.3, with our own scripts for the force constants", "known_error": "In our tests near 300 K, some in PBEsol, crystals that were too anharmonic for this method or had imaginary modes came out at 0.3 to 4 times the measured value."}, "notes": ["Wavevectors q are in the reciprocal axes of the conventional cell.", "The vibrations are calculated without spin–orbit coupling, which can shift them with such heavy atoms.", "The remaining notes are on the crystal's structure and ground state.", "The ground state's two gaps alone don't show whether spin–orbit coupling has inverted the bands.", "Without spin–orbit coupling, a narrow gap in r²SCAN+rVV10 of a compound of Sb, Te, Hg or Tl can be too wide as well as too narrow.", "With spin–orbit coupling a gap in r²SCAN+rVV10 is usually too narrow, unless the bands are inverted, so it needn't be nearer the real one than the gap without."], "caution": "Some of these results are doubtful; see the notes after them.", "values": {"conductivity_W_per_m_K": null}, "structure": {"cell": {"a": 4.438, "c": 23.419}, "sites": [["Tl", "3a", 0, 0, 0], ["Sb", "3b", 0, 0, 0.5], ["Te", "6c", 0, 0, 0.2402]], "relaxed_in": "r²SCAN+rVV10", "starting_structure": "a measured one from the Crystallography Open Database"}, "ground_state": {"method": "r²SCAN+rVV10", "program": "dft", "energy_above_hull_meV_per_atom": 0, "magnetic_order": "none"}, "notes_on_the_results": {"notes": ["The conductivity isn't settled, since in displacements as large as thermal motion's at 600 K the cubic forces are 36.2% of the harmonic ones, and we trust force constants of the lattice at rest only up to 30%. The fitted force constants give no imaginary phonon.", "Its phonons' widths are on average 13.8% of their frequencies, where we trust this perturbation theory only up to 8%. Without four-phonon scattering, whose calculated rates are unsure once they are so high, the mean width would be 9.0%. The solution itself came to 0.62 W/(m K), as a mean over directions. That and the figures below may be far off, and count as no values. In our tests, crystals that were too anharmonic mostly came out at 0.4 to 0.9 times their measured conductivities, but CuI at 4 times. The force constants were fitted to the forces in 108 randomly displaced supercells, without the long-range forces of Born charges, for which the crystal's gap in r²SCAN+rVV10 is too narrow.", "By direction, the solution came to 0.69 W/(m K) in the plane of a and b, and 0.49 along c.", "The heat capacity is 1.24 MJ/(m³ K). In displacements as large as classical thermal motion's, the cubic forces are 36% of the harmonic ones. The strongest bonds set that figure, which says little of a loosely held atom. Over all the modes, most of which carry little heat, the phonons' widths are on average 13.8% of their frequencies, and would be 9.0% without four-phonon scattering. Four-phonon collisions make 26% of the scattering of those that carry the heat.", "Half of the heat is carried by phonons below 28 cm⁻¹, and nine tenths below 100, in a spectrum that reaches 160. Half is carried by free paths of over 3.9 nm, in modes that hold 3.1% of the heat capacity. Half is carried by phonons that are faster than 1.6 km/s, and half by those that live longer than 2.5 ps. These medians follow whichever modes still carry the heat, so more scattering can raise them.", "By frequency, in steps of 20 cm⁻¹ from zero, the shares of the heat are 30, 41, 6, 6, 6 and 5%, with 5% above 120. By branch, counted from the lowest at each wavevector, the first 6 carry 35, 22, 15, 3, 3 and 3%, and the other 6 together 19%.", "These are the 8 modes with the largest shares of the heat on this mesh of 3,969 wavevectors, each with its number of equivalent wavevectors, its frequency, speed and lifetime, and their joint share: branch 3 at q = (1/21, 0, 0), ×6, 13 cm⁻¹, 3.4 km/s, 13 ps, 2.8%; branch 1 at q = (0, 1/21, 1/3), ×6, 8 cm⁻¹, 1.7 km/s, 41 ps, 2.1%; branch 1 at q = (1/21, 0, 1/3), ×6, 8 cm⁻¹, 1.5 km/s, 47 ps, 1.9%; branch 1 at q = (1/21, 0, 0), ×6, 8 cm⁻¹, 2.1 km/s, 22 ps, 1.8%; branch 2 at q = (1/21, 0, 0), ×6, 8 cm⁻¹, 2.3 km/s, 18 ps, 1.7%; branch 3 at q = (0, 0, 1/3), ×2, 12 cm⁻¹, 2.4 km/s, 31 ps, 1.5%; branch 2 at q = (1/21, 1/21, 1/3), ×12, 14 cm⁻¹, 2.1 km/s, 11 ps, 1.4%; branch 3 at q = (0, 1/21, 1/3), ×6, 18 cm⁻¹, 2.7 km/s, 7.9 ps, 1.1%. The modes nearest Γ also stand for the longer waves that the mesh misses, so their shares, and those of the lowest frequencies, depend on the mesh. The four-phonon rates are sampled at random, so the lifetime and share of a mode that is scattered mostly that way can be far off.", "It would be 26% higher without four-phonon scattering, the same with one isotope of each element, and the same by relaxation times, which treat every collision as resisting the flow. Tunnelling between modes gives 33% of it, or 0.21 W/(m K), which is left out of the shares of the heat above. Our own correction for the longest sound waves, which phono3py's mesh samples poorly, gives 4% of the conductivity. In grains of 100 nm, whose walls scatter every phonon, it is 0.58 W/(m K), or 94% as much. That includes 0.20 W/(m K) of tunnelling, which was calculated again with the walls' scattering added to the modes' widths. Of the heat in those grains, tunnelling aside, half is carried below 30 cm⁻¹ and nine tenths below 104, and the lowest three branches carry 69%. With tunnelling, the conductivity within such a grain is 0.65 W/(m K) along a, 0.65 along b and 0.45 along c. Tunnelling isn't calculated again for the mean values without four-phonon scattering and with one isotope of each element, but is held at 0.21 W/(m K).", "By the fitted force constants, the lowest optical mode at Γ is 47 cm⁻¹, moving the atoms mostly along c, with 60% of its kinetic energy on Tl and 39% on Te; and the lowest mode of the waves that double the cell, at q = (0, 1/2, 1), is 28 cm⁻¹, moving the atoms mostly along c, with 62% of its kinetic energy on Tl, 19% on Sb and 18% on Te. Under 40 cm⁻¹ the fit can be off by tens of cm⁻¹, and can hide a weak instability. A mode can be low because its atoms are heavy, so these shares needn't show which atom is held most loosely.", "At 600 K its phonons are strongly damped. Heat then also shifts their frequencies, which is left out, and can change the value by a third or more.", "A separate calculation of its harmonic spectrum, by frozen waves, found no imaginary mode at its own wavevectors.", "The remaining notes are on the crystal's structure and ground state.", "Learned potentials relaxed some other structures of this formula and put them higher, and DFT didn't calculate them, so one may still be lower."]}, "run_times": {"this_property": ["Drawing of randomly displaced supercells: 1 s on 4 vCPUs (Intel Xeon).", "r²SCAN+rVV10 single point, 112 runs: from 9 s (16 atoms, 3×3×3 k-mesh) to 52 s (32 atoms, 60 k-points) on 16 vCPUs (AMD EPYC), summing to 34 min.", "phono3py and FourPhonon, phonon Boltzmann transport with three-phonon scattering and randomly sampled four-phonon processes, after a fit of force constants to given forces (4 atoms, 3,969 three-phonon q-points): 4.2 min on 16 vCPUs (AMD EPYC).", "Together these used 10 vCPU-hours."]}}